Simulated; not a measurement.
{"material": "BiTeCl on phosphorene", "family": "stacked monolayers of unlike semiconductors", "design": {"first": "phosphorene", "second": "BiTeCl"}, "what": "The band offsets of one monolayer on another. The barrier for an electron is the second sheet's conduction edge less the first's, and for a hole the first's valence edge less the second's. Where a sheet's two faces are of different elements, the one named last faces the other sheet. A polar sheet's free structure may be given either way up. No sheet's stability was tested. Structures are Cartesian, in Å.", "method": "The programs are VASP 6.6.1 (our patched build r9) and our DFT code, both without spin polarisation. Each free sheet is relaxed in r²SCAN+rVV10 in VASP, within its structure type, after a rough relaxation in PBEsol. Its band edges against the vacuum are from HSE06 in VASP, plus a shift by spin–orbit coupling. Its r²SCAN edges, which are given for comparison, are also VASP's, without the coupling. For phosphorene, the spin–orbit shift is from r²SCAN in VASP. For BiTeCl, the spin–orbit shift is the difference between HSE06's bands with and without the coupling, in our DFT code. That sheet's bands are then interpolated onto a finer k-mesh, with the help of r²SCAN's bands with the coupling, also from our DFT code. The rise in the vacuum level across BiTeCl is from HSE06 in VASP, plus what the coupling adds to it in our DFT code's HSE06. A slightly strained common cell gives the spacing, the binding and the dipole that joining makes, which is added to the offsets. The stack is relaxed in r²SCAN+rVV10 in VASP, with no dipole correction, and then in our DFT code, with a dipole correction, to forces of 0.03 eV/Å. Its binding and dipole are from single points in r²SCAN+rVV10 in our DFT code, with a dipole correction and without spin–orbit coupling. The common cell stands for a twisted or incommensurate stack, on which the spacing and binding depend. The sheets' mixing of states and screening of each other are left out, as are excitons, and an alloy is one ordered cell. The check against measurements used only VASP, with spin–orbit shifts from r²SCAN, so the steps in our DFT code are untested against measurement.", "check_against_measurements": {"summary": "No barrier for electrons was scored against a measurement in this family. Five between dichalcogenides of Mo, W or Pt were missed by 0.07 eV on average (Baranowski 2017, Li 2021, Catanzaro 2023, Zhao 2024, Zhang 2025). The one that was found for another sheet, from MoS₂ into BN, is converted from two measurements for holes that disagree (Xing 2020, Huberich 2026), and the calculation is 1.3 eV under their mean. The barrier for holes failed its check, mostly through doubtful measurements that it missed by up to 2.8 eV, as from WSe₂ into SnS₂ (Zribi 2019). It was 0.4 to 0.5 eV too small into BN from three dichalcogenides (Ulstrup 2019, Sushko 2020, Magorrian 2022), and 0.4 too large from MoSe₂ into PbI₂ (Xiao 2020). From WS₂ into GaS it is 0.97 eV, against 0.58 for stoichiometric GaS and 0.92 for a sulphur-poor film (Lu 2021). The least change below is a guess from those misses. No binding energy was checked.", "properties": {"barrier for electrons": {"bar": "unchecked", "least_change_taken_as_resolved": "0.6 eV"}}, "failed": {"barrier for holes": "an error in a change of 1.12 eV, against a bar of 0.35 and 1.07 for predicting no change, mostly through three doubtful measurements among nine"}}, "caution": "Some of these results are doubtful; see the notes after them.", "first": {"name": "phosphorene", "formula": "P", "structure_type": "puckered, like black phosphorus", "edges_against_the_facing_vacuum_eV": {"r2SCAN": {"valence": -5.189, "conduction": -4.121}, "HSE06": {"valence": -5.442, "conduction": -3.887}, "HSE06_with_spin_orbit_shift": {"valence": -5.441, "conduction": -3.887}}, "edges_in_this_cell's_zone": ["0.09 Å⁻¹ from Γ", "Γ"], "gap_eV": 1.554, "least_direct_gap_eV": 1.555, "vacuum_rise_from_far_to_facing_side_eV": 0.0, "before_relaxing": {"symbols": ["P", "P", "P", "P"], "cell": [[3.2956, 0.0, 0.0], [0.0, 4.5368, 0.0], [0.0, 0.0, 16.0972]], "positions": [[0.0, 0.362944, 9.0972], [1.6478, 1.905456, 9.0972], [1.6478, 2.631344, 7.0], [0.0, -0.362944, 7.0]]}, "relaxed": {"symbols": ["P", "P", "P", "P"], "cell": [[3.280529, 0.0, 0.0], [0.0, 4.582374, 0.0], [0.0, 0.0, 16.082284]], "positions": [[0.0, 0.414175, 9.082284], [1.640265, 1.877012, 9.082284], [1.640265, 2.705361, 7.0], [0.0, 4.168199, 7.0]]}}, "second": {"name": "BiTeCl", "formula": "BiTeCl", "structure_type": "octahedra, like CdI₂", "edges_against_the_facing_vacuum_eV": {"r2SCAN": {"valence": -7.133, "conduction": -4.96}, "HSE06": {"valence": -7.416, "conduction": -4.944}, "HSE06_with_spin_orbit_shift": {"valence": -7.183, "conduction": -5.846}}, "edges_in_this_cell's_zone": ["Γ", "Γ"], "gap_eV": 1.337, "least_direct_gap_eV": 1.337, "vacuum_rise_from_far_to_facing_side_eV": 1.3, "before_relaxing": {"symbols": ["Cl", "Bi", "Te"], "cell": [[3.7752, 0.0, 0.0], [-1.8876, 3.269419, 0.0], [0.0, 0.0, 17.550974]], "positions": [[0.0, 2.179613, 7.0], [0.0, 0.0, 8.489593], [1.8876, 1.089806, 10.550974]]}, "relaxed": {"symbols": ["Cl", "Bi", "Te"], "cell": [[4.247868, 0.0, 0.0], [-2.123934, 3.678762, 0.0], [0.0, 0.0, 17.38931]], "positions": [[-0.0, 2.452508, 7.0], [-0.0, 0.0, 8.623537], [2.123934, 1.226254, 10.38931]]}}, "alignment": "type III, with the conduction edge of BiTeCl 0.42 eV below the valence edge of phosphorene", "barriers_from_first_into_second_eV": {"electron": -1.979, "hole": 1.762}, "stack": {"principal_strains": [[0.0178, 0.0021], [-0.0021, -0.0169]], "spacing_A": 3.352, "rigid_binding_meV_per_A2": 11.88, "rise_of_second_sheet_by_the_dipole_eV": -0.02, "before_relaxing": {"symbols": ["P", "P", "P", "P", "P", "P", "P", "P", "P", "P", "P", "P", "P", "P", "P", "P", "P", "P", "P", "P", "P", "P", "P", "P", "P", "P", "P", "P", "P", "P", "P", "P", "P", "P", "P", "P", "P", "P", "P", "P", "P", "P", "P", "P", "P", "P", "P", "P", "Cl", "Bi", "Te", "Cl", "Bi", "Te", "Cl", "Bi", "Te", "Cl", "Bi", "Te", "Cl", "Bi", "Te", "Cl", "Bi", "Te", "Cl", "Bi", "Te", "Cl", "Bi", "Te", "Cl", "Bi", "Te", "Cl", "Bi", "Te", "Cl", "Bi", "Te", "Cl", "Bi", "Te"], "cell": [[11.04911, 0.0, 0.0], [3.165465, 16.650976, 0.0], [0.0, 0.0, 22.819594]], "positions": [[11.366648, 14.887148, 9.082284], [10.482791, 12.864479, 9.082284], [10.83907, 12.111986, 7.0], [12.98128, 11.476898, 7.0], [8.340582, 13.499567, 9.082284], [7.456725, 11.476898, 9.082284], [7.813003, 10.724405, 7.0], [9.955214, 10.089317, 7.0], [10.311493, 9.336823, 9.082284], [9.427636, 7.314154, 9.082284], [9.783915, 6.561661, 7.0], [11.926125, 5.926572, 7.0], [5.314516, 12.111985, 9.082284], [4.430658, 10.089316, 9.082284], [4.786937, 9.336823, 7.0], [6.929148, 8.701735, 7.0], [7.285427, 7.949241, 9.082284], [6.40157, 5.926572, 9.082284], [6.757849, 5.174079, 7.0], [8.900059, 4.538991, 7.0], [9.256338, 3.786497, 9.082284], [8.372481, 1.763828, 9.082284], [8.72876, 1.011335, 7.0], [10.87097, 0.376247, 7.0], [2.288449, 10.724404, 9.082284], [12.453702, 8.701735, 9.082284], [1.760871, 7.949242, 7.0], [3.903082, 7.314154, 7.0], [4.259361, 6.56166, 9.082284], [3.375504, 4.538991, 9.082284], [3.731782, 3.786498, 7.0], [5.873993, 3.15141, 7.0], [6.230272, 2.398916, 9.082284], [5.346415, 0.376247, 9.082284], [8.868158, 16.27473, 7.0], [11.010369, 15.639642, 7.0], [1.233294, 5.174078, 9.082284], [11.398547, 3.15141, 9.082284], [0.705716, 2.398916, 7.0], [2.847927, 1.763828, 7.0], [3.204206, 1.011334, 9.082284], [5.485813, 15.639642, 9.082284], [5.842092, 14.887149, 7.0], [7.984303, 14.252061, 7.0], [3.343604, 16.274729, 9.082284], [13.508857, 14.252061, 9.082284], [2.816026, 13.499567, 7.0], [4.958236, 12.864479, 7.0], [11.36578, 13.120759, 12.430284], [10.577749, 15.433395, 14.053821], [8.998352, 13.583287, 15.819594], [7.418955, 11.733178, 12.430284], [6.630924, 14.045814, 14.053821], [5.051527, 12.195705, 15.819594], [10.574414, 8.958015, 12.430284], [9.786383, 11.270651, 14.053821], [8.206986, 9.420542, 15.819594], [3.472129, 10.345597, 12.430284], [2.684098, 12.658232, 14.053821], [12.153811, 10.808124, 15.819594], [6.627589, 7.570434, 12.430284], [5.839558, 9.88307, 14.053821], [4.260161, 8.032961, 15.819594], [9.783048, 4.795271, 12.430284], [8.995017, 7.107907, 14.053821], [7.41562, 5.257798, 15.819594], [2.680763, 6.182853, 12.430284], [1.892732, 8.495488, 14.053821], [11.362445, 6.64538, 15.819594], [5.836223, 3.40769, 12.430284], [5.048192, 5.720325, 14.053821], [3.468794, 3.870217, 15.819594], [8.991682, 0.632527, 12.430284], [8.203651, 2.945163, 14.053821], [6.624254, 1.095054, 15.819594], [1.889397, 2.020108, 12.430284], [1.101366, 4.332744, 14.053821], [10.571079, 2.482636, 15.819594], [8.210321, 15.895922, 12.430284], [4.256825, 1.557581, 14.053821], [5.842893, 16.358449, 15.819594], [4.263496, 14.508341, 12.430284], [0.31, 0.17, 14.053821], [12.945177, 14.970868, 15.819594]]}, "relaxed": {"symbols": ["P", "P", "P", "P", "P", "P", "P", "P", "P", "P", "P", "P", "P", "P", "P", "P", "P", "P", "P", "P", "P", "P", "P", "P", "P", "P", "P", "P", "P", "P", "P", "P", "P", "P", "P", "P", "P", "P", "P", "P", "P", "P", "P", "P", "P", "P", "P", "P", "Cl", "Bi", "Te", "Cl", "Bi", "Te", "Cl", "Bi", "Te", "Cl", "Bi", "Te", "Cl", "Bi", "Te", "Cl", "Bi", "Te", "Cl", "Bi", "Te", "Cl", "Bi", "Te", "Cl", "Bi", "Te", "Cl", "Bi", "Te", "Cl", "Bi", "Te", "Cl", "Bi", "Te"], "cell": [[11.04911, 0.0, 0.0], [3.165465, 16.650976, 0.0], [0.0, 0.0, 22.919273]], "positions": [[11.361073, 14.907496, 9.136715], [10.470627, 12.874223, 9.090922], [10.846408, 12.149379, 6.999192], [12.976289, 11.515912, 7.028022], [8.346171, 13.511922, 9.113025], [7.456259, 11.482611, 9.066289], [7.813486, 10.75771, 6.972528], [9.947218, 10.120614, 6.986374], [10.298375, 9.399745, 9.085076], [9.40097, 7.371111, 9.121879], [9.784888, 6.607741, 7.042877], [11.907108, 5.960822, 7.055473], [5.331911, 12.131242, 9.123685], [4.421295, 10.111311, 9.100773], [4.779624, 9.368635, 7.011725], [6.909878, 8.730355, 6.991899], [7.275872, 8.010703, 9.08832], [6.389863, 5.974644, 9.124587], [6.746638, 5.232993, 7.031608], [8.873744, 4.589432, 7.011041], [9.234708, 3.828438, 9.089979], [8.349489, 1.80337, 9.084123], [8.74506, 1.02387, 7.019462], [10.873125, 0.396848, 7.070779], [2.292317, 10.768236, 9.115421], [12.426071, 8.74901, 9.131333], [1.757904, 7.983388, 7.053029], [3.881575, 7.342662, 7.044994], [4.259321, 6.610445, 9.136959], [3.35656, 4.579976, 9.152255], [3.712179, 3.839805, 7.056851], [5.841566, 3.211048, 7.001702], [6.22924, 2.439078, 9.070017], [5.350584, 0.412024, 9.085978], [8.882003, 16.295996, 7.010711], [11.008418, 15.652635, 7.04384], [1.220503, 5.216149, 9.144889], [11.363412, 3.191801, 9.137462], [0.701445, 2.428494, 7.059824], [2.830755, 1.809074, 7.049211], [3.224312, 1.045347, 9.124441], [5.489315, 15.670486, 9.141398], [5.84437, 14.926667, 7.050695], [7.967375, 14.279067, 7.035445], [3.352402, 16.303034, 9.163323], [13.494633, 14.273986, 9.149442], [2.819078, 13.543682, 7.055718], [4.943026, 12.904951, 7.050452], [11.389704, 13.058268, 12.465065], [10.587584, 15.382309, 14.059719], [9.023994, 13.544449, 15.870495], [7.411149, 11.681073, 12.491442], [6.637833, 13.995922, 14.093874], [5.07438, 12.154181, 15.907964], [10.594172, 8.892963, 12.500309], [9.803904, 11.217757, 14.123684], [8.239272, 9.370728, 15.915178], [3.474107, 10.286729, 12.498683], [2.702186, 12.606206, 14.111597], [12.175136, 10.764311, 15.908992], [6.616996, 7.523329, 12.499658], [5.850234, 9.831261, 14.150601], [4.286767, 7.977824, 15.936375], [9.806645, 4.796667, 12.46207], [9.013362, 7.055945, 14.131373], [7.444389, 5.17737, 15.890228], [2.686166, 6.160204, 12.479058], [1.912351, 8.441636, 14.148072], [11.384431, 6.577937, 15.91358], [5.811985, 3.422913, 12.45667], [5.0577, 5.675246, 14.129688], [3.486797, 3.791288, 15.883943], [8.989427, 0.581728, 12.430999], [8.213423, 2.903575, 14.065967], [6.642901, 1.042908, 15.832421], [1.868167, 2.009609, 12.438017], [1.116219, 4.291009, 14.099379], [10.581878, 2.416869, 15.8482], [8.173795, 15.831484, 12.44045], [4.255233, 1.515452, 14.063487], [5.858792, 16.318798, 15.853289], [4.25491, 14.441506, 12.44573], [0.317862, 0.121733, 14.057129], [12.958869, 14.93617, 15.853916]]}}, "notes_on_the_results": {"warnings": ["Whatever its alignment is said to be, the junction has next to no gap, by HSE06's or r²SCAN's edges or at the k-points of the strained stack. Electrons can then cross between the sheets, which the stack's coarse k-mesh counts badly, so the dipole, the barriers and the type of alignment are unreliable."]}, "run_times": ["HSE06 bands of a free sheet in our DFT code, on 12×12 k-points (3 atoms): 20 s on 16 vCPUs (Intel Xeon).", "HSE06 bands of a free sheet with spin–orbit coupling in our DFT code, on 12×12 k-points (3 atoms): 348 s on 16 vCPUs (Intel Xeon).", "r²SCAN bands of a free sheet with spin–orbit coupling in our DFT code, on 24×24 k-points (3 atoms): 67 s on 16 vCPUs (AMD EPYC).", "relaxation in r²SCAN+rVV10, in our DFT code (84 atoms): 54 s on 16 vCPUs (AMD EPYC).", "single point in r²SCAN+rVV10, in our DFT code, 3 runs (36 to 84 atoms): 13 to 28 s each on 16 vCPUs (AMD EPYC)."]}